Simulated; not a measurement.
{"formula": "Sr2Pt3GaSn4", "space_group": "P-4m2", "property": "optical response and colour of a metal", "method": {"name": "r²SCAN", "program": "dft", "known_error": "In our tests on 21 metals, its reflectance near 633 nm missed the measured one by 4 percentage points in the median, but by 19 to 28 in copper, TiN and AuAl₂, and in an earlier test by 38 in VN."}, "notes": ["The spectrum is that of independent particles, without local fields or spin–orbit coupling. The free electrons' damping isn't calculated, but taken as 0.1 eV. The transitions between bands are smeared by 0.1 eV, and their lifetimes, which would smooth peaks and dips, are left out.", "A reflectance is a flat surface's at normal incidence, and the colour is that of its mirror reflection in daylight. They and ε are means over polarisations. The film is free-standing and has that mean ε, and the sunlight is AM1.5G. The sphere is far smaller than the wavelength, and a value for a range is a mean over photon energy.", "The lowest plasmon is taken as the first energy at which ε₁ rises through zero with an ε₂ under 2, or under 5 if that zero is sharp. The strongest peak of energy loss can lie far higher. Over 8 eV ε₁ often grazes zero, so the plasmon can be many eV wide, and another zero could have counted. Its energy hasn't been tested against measurement."], "structure": {"cell": {"a": 4.63, "c": 10.952}, "sites": [["Sr", "2g", 0, 0.5, 0.2464], ["Pt", "1a", 0, 0, 0], ["Pt", "2g", 0, 0.5, 0.6245], ["Ga", "1b", 0.5, 0.5, 0], ["Sn", "1c", 0.5, 0.5, 0.5], ["Sn", "1d", 0, 0, 0.5], ["Sn", "2g", 0, 0.5, 0.8655]], "relaxed_in": "r²SCAN", "starting_structure": "a calculated one from the Alexandria database"}, "values": {"unscreened_plasma_energy_of_free_electrons_eV": 4.81, "least_unscreened_plasma_energy_over_polarisations_eV": 3.44, "polarisation_of_plasmon_and_onset": "across c", "lowest_plasmon_eV": 12.36, "interband_onset_eV": null, "reflectance_percent": {"450 nm": 43, "550 nm": 59, "633 nm": 63, "650 nm": 64}, "permittivity_at_633_nm": {"ε1": -9.2, "ε2": 15}, "interband_ε2": {"0.5 eV": 59, "0.75 eV": 36, "1 eV": 25, "1.25 eV": 28, "1.5 eV": 22, "2 eV": 14, "3 eV": 7.6, "5 eV": 6.6}, "plasmonic_quality_−ε1/ε2_at_633_nm": 0.61, "colour_CIELAB": {"L*": 81, "a*": -1, "b*": 15, "C*": 15}, "sunlight_absorbed_by_an_opaque_piece_percent": 38, "daylight_through_a_10_nm_film_percent": 35, "width_of_hyperbolic_range_eV": 0.0, "absorption_of_a_small_sphere_in_water_um2_per_um3": {"400 to 700 nm": 25, "700 to 1350 nm": 5.4}, "mean_interband_ε2_from_800_to_2500_nm": 32}, "ground_state": {"method": "r²SCAN", "program": "dft", "energy_above_hull_meV_per_atom": 39, "magnetic_order": "none"}, "notes_on_the_results": {"notes": ["The free electrons' plasma energy is 4.81 eV (5.4 across c and 3.4 along c). The plasmon is given for light polarised across c, where the crystal conducts best. That polarisation's ε₁ first rises through zero at 4.35 eV, but with an ε₂ of 7.1 that is too damped to count as a plasmon. The lowest zero that is sharp, or has little loss, is the plasmon at 12.36 eV.", "Up to 8 eV, the mean ε₂ of the transitions between bands has a local peak of 9.1 at 3.4 eV. For light polarised across c, the ε₂ of the transitions between bands is already over 1 at 0.3 eV, the lowest energy that is looked at, so no onset is given. A clear window, in which it stays under 1 just above the plasmon, is looked for only where the plasmon lies under 5 eV.", "At 633 nm, depending on the polarisation, it reflects 66% across c and 58% along c, a contrast of 8 points.", "The absorption of a small sphere of it in water has no strong, clear peak between 0.5 and 5 eV, but rises to 72 μm² per μm³ by 5 eV. The sphere's plasmon needs ε₁ near −3.5 and a small ε₂.", "From 2.69 eV to 3.99 eV, ε₁ is negative for one polarisation and positive for another, and that is the widest of several such stretches. But to count as hyperbolic it has to be larger in size than ε₂ in both, and no such range is 0.05 eV wide. Within that stretch it comes nearest at 2.87 eV, where ε is −1.9 + 7.1i across c and 1.9 + 7.3i along c."]}, "run_times": {"this_property": ["r²SCAN single point with independent-particle optics (10 atoms, 256 k-points, 128-point k-mesh for the optics, 165 bands, k·p interpolation between the k-points): 2.7 min on 4 vCPUs (AMD EPYC)."]}}